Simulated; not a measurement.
{"formula": "CaRu2AsP", "space_group": "I4mm", "property": "relaxed structure and formation energy", "method": {"name": "r²SCAN", "program": "dft", "known_error": "On compounds other than oxides and halides in our tests, it missed measured formation enthalpies by 0.06 eV per atom and volumes by 1.6% on average. Its competing phases and elements may have used one too. Put on one zero, their energies agreed within 0.13 meV per atom in nine of ten, but about one magnetic run in fifty ended in another state."}, "notes": ["A learned potential took the relaxation's first steps, and DFT finished it. No distortion of lower symmetry was looked for, except any that an order of spins or orbitals brings, so the crystal may be unstable against one.", "The hull is built from a list of measured and predicted phases of these elements, in the same method. Most of those were relaxed by a learned potential and then loosely by DFT, which in a few left the potential's cell as it was.", "In our tests the cohesive energies of 22 transition metals missed by 0.4 eV per atom on average, and a compound carries its elements' errors in proportion.", "The states at the Fermi level are averaged over about 0.1 eV.", "Our list of phases has no other structure of this formula, so none was compared."], "structure": {"cell": {"a": 4.104, "c": 10.171}, "sites": [["Ca", "2a", 0, 0, 0], ["Ru", "4b", 0, 0.5, 0.243], ["As", "2a", 0, 0, 0.3704], ["P", "2a", 0, 0, 0.6396]], "relaxed_in": "r²SCAN", "before_relaxation": {"source": "a calculated one from the Open Quantum Materials Database", "space_group": "I4mm", "cell": {"a": 4.139, "c": 10.112}, "sites": [["Ca", "2a", 0, 0, 0], ["Ru", "4b", 0, 0.5, 0.2434], ["As", "2a", 0, 0, 0.3729], ["P", "2a", 0, 0, 0.6372]]}}, "values": {"formation_energy_eV_per_atom": -0.886, "energy_above_hull_meV_per_atom": 0, "cohesive_energy_eV_per_atom": 5.07, "band_gap_eV": 0.0, "states_at_fermi_level_per_eV_per_atom": 0.26, "unenhanced_sommerfeld_coefficient_mJ_per_K2_per_mol_of_atoms": 0.61, "density_g_per_cm3": 6.75, "volume_Å3_per_atom": 17.13, "magnetic_order": "none", "dimensions_of_bonding": 3, "is_polar": true, "nearest_neighbours_Å": {"Ru–P": 2.31, "Ru–As": 2.43, "Ca–As": 3.19}, "neighbours": {"Ca": "4 As at 3.19 Å, 4 Ru at 3.21 Å and 4 P at 3.23 Å [1 more P at 3.67 Å]", "Ru": "2 P at 2.31 Å, 2 As at 2.43 Å and 4 Ru at 2.90 Å [RuP₂As₂ tetrahedron, angles 104 to 126°]", "As": "4 Ru at 2.43 Å, 1 P at 2.74 Å and 4 Ca at 3.19 Å", "P": "4 Ru at 2.31 Å, 1 As at 2.74 Å and 4 Ca at 3.23 Å"}, "lowest_mixture_of_other_formulas": [{"formula": "CaRu2As2", "space_group": "I4/mmm", "share_of_atoms": 0.5, "formation_energy_eV_per_atom": -0.736, "structure_is_from": "the Materials Project"}, {"formula": "CaRu2P2", "space_group": "I4/mmm", "share_of_atoms": 0.5, "formation_energy_eV_per_atom": -1.028, "structure_is_from": "the Materials Project"}], "energy_above_that_mixture_meV_per_atom": -4}, "notes_on_the_results": {"notes": ["Through its 4 As and 4 P, Ca shares faces with 4 Ca, edges with 4 Ca and 8 Ru, and corners with 16 Ru. Through its 2 As and 2 P, Ru shares edges with 4 Ca and 4 Ru, and corners with 8 Ca and 4 Ru (Ru–P/As–Ru 115 to 126°).", "The formation energy is relative to fcc Ca, hcp Ru, black As (not its usual form) and black P (measured enthalpies usually start from red P or else from white P, which lies higher).", "The relaxed crystal is itself among the listed phases, one from OQMD.", "No lower state came from starting with parallel spins."]}, "run_times": {"relaxation_and_ground_state": ["The learned potential PET-MAD, first guess at the structure, which DFT may not use (5 atoms): 15 s on 4 vCPUs (AMD EPYC).", "r²SCAN single point, 5 runs (5 atoms): from 7 s (400 k-points, light settings) to 15 s (1,125 k-points) on 4 vCPUs (AMD EPYC), summing to 48 s.", "r²SCAN relaxation (5 atoms, 512 k-points, 4 steps): 15 s on 4 vCPUs (AMD EPYC).", "r²SCAN single point with band energies (5 atoms, 512 k-points, bands at 284 k-points): 31 s on 4 vCPUs (AMD EPYC).", "Together these used 7.3 vCPU-minutes."]}}